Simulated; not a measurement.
{"formula": "CsKNa2S2", "space_group": "P4mm", "property": "band gap", "method": {"name": "HSE06, without phonons or spin–orbit coupling, but for the values that name the coupling", "program": "dft", "known_error": "In our tests on 150 semiconductors to which it gave 1 to 4 eV, HSE06 missed the measured gap by 0.3 eV on average, and was up to about 1 eV too narrow in ionic ones."}, "structure": {"cell": {"a": 4.67, "c": 7.635}, "sites": [["Cs", "1a", 0, 0, 0], ["K", "1b", 0.5, 0.5, 0.298], ["Na", "2c", 0.5, 0, 0.6434], ["S", "1a", 0, 0, 0.4407], ["S", "1b", 0.5, 0.5, 0.8452]], "relaxed_in": "r²SCAN+rVV10", "starting_structure": "a calculated one from the Open Quantum Materials Database"}, "values": {"band_gap_eV": 3.38, "gap_type": "indirect", "valence_top_at": "Z", "conduction_bottom_at": "Γ", "least_direct_gap_eV": 3.48, "least_direct_gap_at": "Γ", "band_gap_with_spin_orbit_eV": 3.34}, "ground_state": {"method": "r²SCAN+rVV10", "program": "dft", "energy_above_hull_meV_per_atom": 25, "band_gap_eV": 2.9, "magnetic_order": "none"}, "notes_on_the_results": {"notes": ["The gap with spin–orbit coupling is HSE06's, less the 0.04 eV that the coupling takes from the gap in r²SCAN on this structure."]}, "run_times": {"this_property": ["HSE06 single point with band energies (6 atoms, 75 k-points, bands at 5 k-points): 12 s on 16 vCPUs (Intel Xeon).", "r²SCAN single point, 2 runs (6 atoms): 8 s (75 k-points) and 12 s (216 k-points) on 4 vCPUs (Intel Xeon).", "r²SCAN single point with band energies, 3 runs (6 atoms, 75 k-points): from 7 s (bands at 5 k-points) to 14 s (bands at 57 k-points) on 4 vCPUs (Intel Xeon), summing to 31 s.", "r²SCAN+SOC single point with band energies (6 atoms, 75 k-points, with a search for the band edges over many further k-points): 18 s on 16 vCPUs (Intel Xeon).", "Together these used 11 vCPU-minutes.", "Of these, the runs added for a study of the band edges with spin–orbit coupling (methods run: r²SCAN, r²SCAN+SOC) used 8.2 vCPU-minutes.", "A calculation may also rest on runs that weren't added for it."]}}